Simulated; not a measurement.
{"formula": "ScPdSb", "space_group": "P6_3mc", "property": "plasma frequency and Fermi velocity", "method": {"name": "r²SCAN", "program": "The DFT code and BoltzTraP2 26.3.1", "known_error": "In our tests on 28 metals, its plasma frequencies missed the measured ones by 13% in the median and were mostly too high, most of all in the magnets Fe and FeSn, at 1.7 and 2.6 times the measured."}, "notes": ["BoltzTraP2 interpolated the bands from 850 irreducible k-points. The sums over the Fermi surface are at 300 K, without spin–orbit coupling. The plasma frequency is Drude's, unscreened. All electrons are taken to have one mean free path λ, which isn't calculated. Correlations that make electrons heavier are left out."], "caution": "Some of these results are doubtful; see the notes after them.", "values": {"plasma_frequency_eV": 1.1, "rms_fermi_velocity_1e5_m_per_s": 2.72, "resistivity_times_mean_free_path_1e-16_ohm_m2": 181, "lowest_plasma_frequency_eV": 0.77, "highest_plasma_frequency_eV": 1.23, "resistivity_times_mean_free_path_along_best_axis_1e-16_ohm_m2": 170, "resistivity_times_mean_free_path_along_worst_axis_1e-16_ohm_m2": 210}, "structure": {"cell": {"a": 4.446, "c": 7.155}, "sites": [["Sc", "2a", 0, 0, 0], ["Pd", "2b", "1/3", "2/3", 0.1515], ["Sb", "2b", "1/3", "2/3", 0.7708]], "relaxed_in": "r²SCAN", "starting_structure": "a calculated one from the Alexandria database"}, "ground_state": {"method": "r²SCAN", "program": "dft", "energy_above_hull_meV_per_atom": 94, "magnetic_order": "none"}, "notes_on_the_results": {"notes": ["The plasma frequency is 1.23 eV in the ab plane and 0.77 along c, with a root mean square of 1.10. On their own k-mesh, these sums have 0.13 states per eV and atom at the Fermi level.", "The resistivity times λ is 170 × 10⁻¹⁶ Ω m² in the ab plane and 210 along c, with a harmonic mean of 181.", "In this method it has few carriers, whose number rests on a slight overlap of the bands, so these figures are only rough.", "The remaining notes are on the crystal's structure and ground state.", "The crystal lies 94 meV per atom above another structure of this formula, one from the Materials Project in space group F-43m."]}, "run_times": {"this_property": ["r²SCAN single point with band energies, 2 runs (6 atoms, 486 k-points): 13 s (bands at 64 k-points) and 18 s (bands at 135 k-points) on 4 vCPUs (AMD EPYC).", "r²SCAN single point with band energies, 5 runs (6 atoms, 486 k-points): from 7 s (bands at 336 k-points) to 38 s (bands at 320 k-points) on 16 vCPUs, summing to 73 s.", "BoltzTraP2, band interpolation and Boltzmann transport, 4 runs (6 atoms, 4 bands): from 3 s (64 irreducible k-points) to 8 s (850 irreducible k-points) on 4 vCPUs (Intel Xeon), summing to 19 s.", "Together these used 23 vCPU-minutes."]}}